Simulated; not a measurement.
{"formula": "K2PaSe3", "space_group": "C2/m", "property": "lattice thermal conductivity", "of": {"temperature_K": 300}, "method": {"name": "the phonons' Boltzmann equation with three-phonon, four-phonon and isotope scattering but none by spins, and wave-like tunnelling between branches, on forces from r²SCAN+rVV10", "program": "The DFT code, phono3py 4.13 and FourPhonon 1.3, with our own scripts for the force constants", "known_error": "In our test of r²SCAN near 300 K on 44 crystals that are bonded in three dimensions, it lay typically 13% above single crystals' measured values and 50% above polycrystals', and one in ten was off by a factor of 2. None of those was a metal or a magnet, or held hydrogen."}, "notes": ["The crystal is taken as perfectly ordered, and any mixing of its elements on one kind of site, as in a solid solution, would usually lower the conductivity, and greatly if their masses differ widely.", "The conductivity is a mean over directions, for the perfect lattice as it is at 0 K, whether or not that survives to this temperature.", "The force constants were fitted to the forces in 118 randomly displaced supercells, with Born charges found by perturbation theory with PBEsol+U, on the crystal as relaxed in that, with a U of 4 eV on Pa.", "The forces are those of the antiferromagnetic state that was calculated, at 0 K. Heat that the spins carry is left out, and so is their scattering of phonons. That scattering would lower the lattice's part, above all where the spins are disordered. In our test at 300 K, MnF₂, MnO and MnTe, and NiO and Fe₂O₃ with a U, came out at 0.7 to 1.4 times their measured conductivities, but Cr₂O₃ at 3.4 times.", "The strongest bonds set the cubic forces' share, which says little of a loosely held atom.", "The carriers' medians are weighted by the heat that each mode carries, and that of the free path needn't be the product of the other two. These medians follow whichever modes still carry the heat, so more scattering can raise them.", "Branches are counted from the lowest at each wavevector.", "The phonons' mesh has 810 wavevectors, and a listed mode's share of the heat is that of all its equivalent wavevectors together. The modes nearest Γ also stand for the longer waves that the mesh misses, so their shares, and those of the lowest frequencies, depend on the mesh.", "Tunnelling between branches is in the conductivity, and is left out of the shares of the heat and of the medians.", "An element's sites are numbered in the order in which the structure lists them.", "The heat capacity and the diffusivity too are the vibrations' alone.", "Pa is taken as one isotope, and the defects that radioactive decay leaves in a real crystal, which lower its conductivity, are left out.", "Wavevectors q are in the reciprocal axes of the conventional cell.", "The vibrations are calculated without spin–orbit coupling, which can shift them with such heavy atoms.", "The remaining notes are on the crystal's structure and ground state.", "Few compounds of Pa have been made, so a missing competing phase is likelier than usual.", "A partly filled 5f shell has several states in r²SCAN, and a calculation can end in one that is up to 0.1 eV per atom above the lowest, with another gap and another ranking of the magnetic orders.", "r²SCAN puts the filled 5f levels of protactinium too high and the empty ones too low, so the real gap may be much wider than r²SCAN's.", "With spin–orbit coupling a gap in r²SCAN+rVV10 is usually too narrow, so it needn't be nearer the real one than the gap without.", "r²SCAN+rVV10 can choose the wrong magnetic order, or give one to a crystal that really has none."], "caution": "Some of these results are doubtful; see the notes after them.", "structure": {"cell": {"a": 7.573, "b": 13.102, "c": 7.931, "beta": 108.7}, "sites": [["K", "2a", 0, 0, 0], ["K", "2d", 0, 0.5, 0.5], ["K", "4g", 0, 0.3448, 0], ["Pa", "4h", 0, 0.1679, 0.5], ["Se", "4i", 0.2048, 0, 0.7111], ["Se", "8j", 0.2434, 0.1839, 0.2851]], "relaxed_in": "r²SCAN+rVV10", "starting_structure": "a calculated one from the Alexandria database"}, "values": {"conductivity_W_per_m_K": 1.9, "conductivity_by_axis_W_per_m_K": {"a": 2.4, "b": 2.0, "c": 1.4}, "principal_conductivities_W_per_m_K": [1.2, 2.0, 2.4], "isotopically_pure_conductivity_W_per_m_K": 1.9, "conductivity_in_100_nm_grains_W_per_m_K": 1.4, "conductivity_by_axis_within_one_100_nm_grain_W_per_m_K": {"a": 1.8, "b": 1.5, "c": 1.0}, "frequency_below_which_heat_is_carried_in_100_nm_grains_cm-1": {"50%": 42, "90%": 104}, "percent_of_heat_by_the_lowest_three_branches_in_100_nm_grains": 65, "lattice_thermal_diffusivity_mm2_per_s": 1.5, "isochoric_heat_capacity_MJ_per_m3_K": 1.29, "heat_carriers": {"median_free_path_nm": 24, "median_speed_km_per_s": 1.7, "median_lifetime_ps": 13, "percent_of_heat_capacity_that_carries_half_the_heat": 1.9}, "frequency_below_which_heat_is_carried_cm-1": {"50%": 38, "90%": 93}, "percent_of_heat_by_frequency_cm-1": {"0 to 20": 20, "20 to 40": 34, "40 to 60": 22, "60 to 80": 10, "80 to 100": 4, "100 to 120": 2, "120 to 140": 2, "over 140": 4}, "percent_of_heat_by_branch": {"1": 29, "2": 20, "3": 25, "4": 5, "5": 3, "6": 4, "7 to 36": 16}, "modes_that_carry_the_most_heat": [{"branch": 3, "at": "q = (1/9, 0, 0)", "equivalent_wavevectors": 2, "frequency_cm-1": 18, "speed_km_per_s": 3.5, "lifetime_ps": 92, "percent_of_heat": 3.2}, {"branch": 1, "at": "q = (0, 1/5, 1/9)", "equivalent_wavevectors": 4, "frequency_cm-1": 13, "speed_km_per_s": 2.0, "lifetime_ps": 92, "percent_of_heat": 1.9}, {"branch": 1, "at": "q = (1/9, 0, −1/9)", "equivalent_wavevectors": 2, "frequency_cm-1": 10, "speed_km_per_s": 1.8, "lifetime_ps": 210, "percent_of_heat": 1.9}, {"branch": 3, "at": "q = (0, 0, 1/9)", "equivalent_wavevectors": 2, "frequency_cm-1": 15, "speed_km_per_s": 3.1, "lifetime_ps": 59, "percent_of_heat": 1.5}, {"branch": 3, "at": "q = (0, 1/5, 0)", "equivalent_wavevectors": 2, "frequency_cm-1": 19, "speed_km_per_s": 3.6, "lifetime_ps": 33, "percent_of_heat": 1.3}, {"branch": 3, "at": "q = (1/9, 1/5, −1/9)", "equivalent_wavevectors": 4, "frequency_cm-1": 26, "speed_km_per_s": 3.3, "lifetime_ps": 22, "percent_of_heat": 1.2}, {"branch": 1, "at": "q = (0, 1/5, 0)", "equivalent_wavevectors": 2, "frequency_cm-1": 9, "speed_km_per_s": 1.7, "lifetime_ps": 130, "percent_of_heat": 1.1}, {"branch": 1, "at": "q = (1/9, 0, 1/9)", "equivalent_wavevectors": 2, "frequency_cm-1": 15, "speed_km_per_s": 1.9, "lifetime_ps": 130, "percent_of_heat": 1.1}], "heat_capacity_weighted_anharmonic_linewidth_percent_of_frequency": 1.7, "cubic_forces_at_classical_thermal_displacements_percent_of_harmonic": 21, "four_phonon_percent_of_heat_carrying_phonons_scattering": 9, "tunnelling_percent_of_conductivity": 7}, "ground_state": {"method": "r²SCAN+rVV10", "program": "dft", "energy_above_hull_meV_per_atom": 0, "magnetic_order": "antiferromagnetic"}, "notes_on_the_results": {"notes": ["The direction of the lowest principal value lies along the normal to a and b.", "The conductivity would be 12% higher without four-phonon scattering, and unchanged in the relaxation-time approximation.", "Our own correction for the longest sound waves, which phono3py's mesh samples poorly, gives 8% of the conductivity.", "The grains' walls are taken to scatter every phonon. The conductivity in grains includes 0.14 W/(m K) of tunnelling, which was calculated again with the walls' scattering added to the modes' widths. The values by axis within one grain include tunnelling.", "Tunnelling isn't calculated again for the mean values without four-phonon scattering and with one isotope of each element, but is held at 0.14 W/(m K).", "By the fitted force constants, the lowest optical mode at Γ is 66 cm⁻¹, with 58% of its kinetic energy on Se (35% on Se2 and 23% on Se1), 32% on K (24% on K2) and 11% on Pa; and the lowest mode of the waves that double the cell, at q = (0, 0, 1/2), is 32 cm⁻¹, moving the atoms mostly along a, with 57% of its kinetic energy on Pa and 40% on Se (32% on Se2). Under 40 cm⁻¹ the fit can be off by tens of cm⁻¹, and can hide a weak instability. A mode can be low because its atoms are heavy, so these shares needn't show which atom is held most loosely.", "The fitted force constants give no imaginary phonon.", "Its harmonic spectrum, by frozen waves, isn't settled, since shifts of the atoms by about 0.003 Å changed the energy or the moments by more than harmonic forces allow. So its stability isn't known, and the same may have spoilt the numbers here.", "The remaining notes are on the crystal's structure and ground state.", "The ground state's moments on protactinium are the spins alone, without the orbital moments that spin–orbit coupling brings. The real moments on protactinium, and their order, may be quite different, or they may vanish."]}, "run_times": {"this_property": ["Drawing of randomly displaced supercells: 1 s on 4 vCPUs (Intel Xeon).", "r²SCAN+rVV10 single point, 122 runs (spin-polarised): from 18 s (36 atoms, 6 k-points) to 3.8 min (60 atoms, 12 k-points) on 16 vCPUs, summing to 2.6 h.", "PBEsol+U single point, 5 runs (12 atoms, spin-polarised): from 18 s (16 k-points, light settings) to 3.4 min (3×3×3 k-mesh) on 4 vCPUs (Intel Xeon), summing to 7.3 min.", "PBEsol+U search for the lowest filling of the orbitals, 2 runs (12 atoms, 8 k-points, spin-polarised, light settings): 22 s to 6.6 min each on 4 vCPUs (Intel Xeon).", "PBEsol+U relaxation (12 atoms, 3×3×3 k-mesh, spin-polarised, 4 steps): 79 s on 16 vCPUs (Intel Xeon).", "PBEsol+U single point with band energies, 2 runs (12 atoms, 96 k-points, spin-polarised): 69 s (bands at 18 k-points) and 82 s (bands at 68 k-points) on 16 vCPUs (Intel Xeon).", "PBEsol+U DFPT permittivity and Born charges with their ground state (12 atoms, 36 k-points, 96-point k-mesh for the field's response in a reduced basis, spin-polarised): 2.4 min on 16 vCPUs (AMD EPYC).", "phono3py and FourPhonon, phonon Boltzmann transport with three-phonon scattering and randomly sampled four-phonon processes, after a fit of force constants to given forces (12 atoms, 810 three-phonon q-points): 6.8 min on 16 vCPUs (AMD EPYC).", "Together these used 46 vCPU-hours."]}}